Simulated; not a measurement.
{"material": "amorphous Ta₈₃Al₁₇ oxide", "nominal_atomic_percent": {"Al": 5.11, "O": 69.97, "Ta": 24.92}, "how_its_cells_were_made": "The learned potential PET-MAD-S 1.6 cooled 6 melts of about 100 atoms (starting temperature 4300 to 4400 K) at 94 to 97 K/ps, with its pressure corrected to DFT's, to 45% of their starting temperature, and then to 300 K in a few ps. VASP, in r²SCAN+rVV10 without spin, then relaxed each glass's atoms and volume at 0 K. Springs kept the hot anions from pairing. So fast a quench leaves more disorder than a real glass has, and the composition may really crystallise or unmix.", "cell": "Number 3 of 6. One cell's values scatter about the glass's.", "atoms_in_the_cell": {"Al": 5, "O": 70, "Ta": 25}, "structure": {"method": "A learned potential's quench, last relaxed in r²SCAN+rVV10 by our DFT code.", "cubic_cell_side_angstrom": 10.988, "positions_angstrom": {"Al": [[3.1, 9.6, 4.48], [0.56, 0.85, 3.05], [4.77, 0.36, 10.93], [5.22, 10.77, 2.7], [9.23, 6.43, 3.0]], "O": [[2.33, 7.26, 5.93], [2.0, 1.86, 6.61], [7.32, 2.75, 2.22], [6.93, 4.71, 9.64], [4.99, 9.9, 9.97], [3.93, 3.16, 0.72], [10.58, 3.15, 6.2], [5.67, 4.84, 1.73], [7.75, 2.8, 5.07], [1.33, 0.04, 1.65], [10.87, 5.82, 2.06], [1.75, 1.86, 3.81], [9.09, 5.91, 5.89], [2.46, 10.74, 5.67], [3.82, 0.08, 3.76], [6.97, 8.22, 5.54], [8.73, 9.4, 2.97], [10.95, 7.11, 7.74], [2.87, 5.53, 1.35], [4.47, 7.16, 2.67], [5.56, 1.02, 1.41], [9.12, 4.68, 3.6], [8.29, 2.13, 9.98], [7.51, 7.03, 3.22], [1.05, 7.81, 1.22], [5.8, 1.38, 9.86], [2.16, 8.71, 3.23], [8.59, 0.02, 5.32], [3.58, 7.93, 0.25], [10.53, 8.26, 10.07], [7.79, 10.01, 0.4], [9.41, 5.79, 9.89], [4.48, 2.6, 3.48], [0.53, 9.88, 7.64], [6.11, 9.15, 2.72], [3.74, 0.83, 8.2], [2.42, 7.25, 9.11], [9.06, 7.24, 1.32], [8.31, 7.91, 8.39], [3.38, 3.63, 5.38], [6.3, 7.41, 0.64], [5.29, 7.31, 8.85], [5.05, 1.45, 5.91], [3.8, 5.66, 7.31], [1.27, 2.8, 0.44], [3.16, 1.06, 10.74], [5.22, 3.51, 7.93], [6.97, 0.86, 7.36], [4.03, 10.15, 1.42], [1.9, 9.89, 10.41], [4.26, 5.3, 10.21], [9.5, 8.62, 6.26], [6.42, 0.44, 3.83], [0.11, 10.53, 4.15], [8.39, 3.87, 7.62], [10.48, 7.52, 3.89], [10.33, 0.49, 10.97], [5.13, 5.92, 4.81], [9.29, 3.91, 0.6], [1.38, 4.81, 6.94], [3.2, 9.39, 7.84], [6.64, 5.91, 7.18], [1.12, 1.21, 8.85], [10.15, 1.84, 2.69], [4.5, 8.71, 4.92], [2.37, 3.67, 9.05], [9.09, 10.46, 8.71], [0.98, 5.47, 10.57], [10.54, 3.44, 8.91], [2.14, 5.73, 3.96]], "Ta": [[9.05, 3.28, 2.29], [1.73, 6.59, 7.54], [5.75, 7.64, 4.07], [1.03, 3.12, 7.8], [1.36, 1.02, 10.81], [1.12, 6.98, 3.03], [5.33, 2.91, 1.93], [8.75, 4.01, 9.59], [10.61, 6.64, 0.1], [9.01, 4.0, 5.9], [3.98, 8.49, 9.35], [5.42, 5.31, 8.59], [2.51, 4.25, 10.91], [3.23, 1.7, 4.89], [6.98, 1.1, 5.42], [2.14, 10.94, 7.55], [2.38, 9.3, 1.1], [9.58, 9.61, 4.58], [10.09, 8.79, 8.27], [8.68, 0.33, 10.27], [5.39, 1.65, 8.08], [3.44, 5.45, 5.43], [7.54, 8.49, 1.55], [4.68, 6.3, 1.04], [7.93, 7.18, 6.73]]}}, "density": {"method": "The volume that VASP's r²SCAN+rVV10 gave after the learned potential's quench.", "known_error": "It was 4% from the measured density (root mean square) in 45 oxide glasses and dense films.", "g_per_cm3": 7.23}, "thermal_conductivity": {"method": "Calculated by the harmonic theory of Allen and Feldman, in r²SCAN+rVV10 without spin, by our plane-wave PAW DFT code. That relaxed the cell's atoms again at its volume, to 0.003 eV/Å, and found its force constants by perturbation theory, at 500 eV and Γ. They were interpolated to 4×4×4 wavevectors, with the long-ranged forces of the Born charges. A mode's diffusivity sums its couplings to the others by the heat flux, and we gave that sum's delta function a Gaussian's standard deviation of 1.1 meV, which is four spacings of the lower half of the modes. The modes have Bose–Einstein statistics, and the structure is frozen at every temperature. Anharmonicity, the long free paths of sound waves, any electrons' heat and a film's interfaces are left out.", "known_error": "It usually reads low, and it failed its check on films. For about 55 bulk oxide glasses at room temperature, it gave a median 0.8 of the measured value, and 0.65 to 1.1 for eight in ten. About a quarter of those were measured as diffusivities, which we multiplied by our own heat capacities. For 19 oxide and nitride films the median was 0.8 too, but that range was 0.5 to 1.6, and it predicted the changes between one laboratory's films no better than assuming none. In–Zn and In–Ga–Zn oxides read 0.45 to 0.75, and no oxide of Hf or Zr could be checked. Other temperatures are nearly unchecked, and the cold values can be much lower still, as Si₃N₄'s was at 100 K.", "at_300_k_w_per_m_k": 0.708, "along_x_y_and_z_at_300_k_w_per_m_k": [0.749, 0.736, 0.641], "by_temperature_w_per_m_k": {"100 K": 0.371, "150 K": 0.498, "200 K": 0.589, "250 K": 0.657, "300 K": 0.708, "400 K": 0.778, "500 K": 0.82, "600 K": 0.846}}, "dielectric_response": {"method": "Perturbation theory in r²SCAN+rVV10 by our DFT code, on a shifted 2×2×2 mesh, with the ions' part from the harmonic modes at Γ. One soft mode can dominate that part in a cell.", "known_error": "These weren't themselves checked against measurements. In 356 oxide cells both constants were a median 2% above those of a method in VASP, whose static constant erred by about 25% against measured oxides. That one was 1.6 to 1.8 times too high for five of nine films with much La or Zr, and only 0.4 to 0.6 of the four highest measured constants, those of Nb₂O₅, SrTa₂O₆, LaLuO₃ and a bismuth borate.", "electronic_dielectric_constant": 4.18, "static_dielectric_constant": 18.9, "mean_born_charges_e": {"Al": 3.42, "O": -2.43, "Ta": 6.12}}, "run_times": ["r²SCAN+rVV10 relaxation, perturbation theory with a field and Allen–Feldman sums in our DFT code (100 atoms): 351 s on 16 vCPUs (AMD EPYC)."]}